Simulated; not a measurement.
{"formula": "MgAgAl", "space_group": "Imma", "property": "optical response and colour of a metal", "method": {"name": "r²SCAN", "program": "dft", "known_error": "In our tests on 21 metals, its reflectance near 633 nm missed the measured one by 4 percentage points in the median, but by 19 to 28 in copper, TiN and AuAl₂, and in an earlier test by 38 in VN."}, "notes": ["The spectrum is that of independent particles, without local fields or spin–orbit coupling. The free electrons' damping isn't calculated, but taken as 0.1 eV. The transitions between bands are smeared by 0.1 eV, and their lifetimes, which would smooth peaks and dips, are left out.", "A reflectance is a flat surface's at normal incidence, and the colour is that of its mirror reflection in daylight. They and ε are means over polarisations. The film is free-standing and has that mean ε, and the sunlight is AM1.5G. The sphere is far smaller than the wavelength, and a value for a range is a mean over photon energy.", "r²SCAN puts the filled d bands of Ag too high, so any transitions from them begin too low, in a true metal by some tenths of an eV.", "The lowest plasmon is taken as the first energy at which ε₁ rises through zero with an ε₂ under 2, or under 5 if that zero is sharp. The strongest peak of energy loss can lie far higher. Over 8 eV ε₁ often grazes zero, so the plasmon can be many eV wide, and another zero could have counted. Its energy hasn't been tested against measurement."], "structure": {"cell": {"a": 5.33, "b": 5.5, "c": 7.388}, "sites": [["Mg", "4e", 0, 0.25, 0.6253], ["Ag", "4a", 0, 0, 0], ["Al", "4c", 0.25, 0.25, 0.25]], "relaxed_in": "r²SCAN", "starting_structure": "a calculated one from the Alexandria database"}, "values": {"unscreened_plasma_energy_of_free_electrons_eV": 5.46, "least_unscreened_plasma_energy_over_polarisations_eV": 5.34, "polarisation_of_plasmon_and_onset": "none, as they are those of the mean ε", "lowest_plasmon_eV": 11.76, "interband_onset_eV": null, "reflectance_percent": {"450 nm": 73, "550 nm": 71, "633 nm": 72, "650 nm": 72}, "permittivity_at_633_nm": {"ε1": -19, "ε2": 31}, "interband_ε2": {"0.5 eV": 40, "0.75 eV": 68, "1 eV": 64, "1.25 eV": 42, "1.5 eV": 44, "2 eV": 29, "3 eV": 11, "5 eV": 2.3}, "plasmonic_quality_−ε1/ε2_at_633_nm": 0.61, "colour_CIELAB": {"L*": 88, "a*": 1, "b*": -1, "C*": 1}, "sunlight_absorbed_by_an_opaque_piece_percent": 28, "daylight_through_a_10_nm_film_percent": 14, "width_of_hyperbolic_range_eV": 0.0, "absorption_of_a_small_sphere_in_water_um2_per_um3": {"400 to 700 nm": 9.5, "700 to 1350 nm": 3.0}, "mean_interband_ε2_from_800_to_2500_nm": 53}, "ground_state": {"method": "r²SCAN", "program": "dft", "energy_above_hull_meV_per_atom": 15, "magnetic_order": "none"}, "notes_on_the_results": {"notes": ["The free electrons' plasma energy is 5.46 eV (5.3 along a, 5.6 along b and 5.4 along c). The mean ε₁ first rises through zero at 0.70 eV, but with an ε₂ of 71 that is too damped to count as a plasmon. The lowest zero that is sharp, or has little loss, is the plasmon at 11.76 eV.", "Up to 8 eV, the mean ε₂ of the transitions between bands has a local peak of 73 at 0.8 eV. It is already over 1 at 0.3 eV, the lowest energy that is looked at, so no onset is given. A clear window, in which it stays under 1 just above the plasmon, is looked for only where the plasmon lies under 5 eV.", "At 633 nm, depending on the polarisation, it reflects 76% along a, 69% along b and 72% along c, a contrast of 8 points by the unrounded values.", "The absorption of a small sphere of it in water has no strong, clear peak between 0.5 and 5 eV, but rises to 183 μm² per μm³ by 5 eV. The sphere's plasmon needs ε₁ near −3.5 and a small ε₂.", "From 0.62 eV to 0.83 eV, ε₁ is negative for one polarisation and positive for another, and that is the widest of several such stretches. But to count as hyperbolic it has to be larger in size than ε₂ in both, and no such range is 0.05 eV wide. Within that stretch it comes nearest at 0.69 eV, where ε is 11 + 76i along a, −4.9 + 75i along b and −8.4 + 57i along c.", "The remaining notes are on the crystal's structure and ground state.", "The crystal lies 15 meV per atom above another structure of this formula, one from our own calculations in space group Cmcm."]}, "run_times": {"this_property": ["r²SCAN single point with independent-particle optics (6 atoms, 8×8×8 k-mesh, 66 bands, k·p interpolation between the k-points): 50 s on 4 vCPUs (AMD EPYC)."]}}